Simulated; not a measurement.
{"formula": "Au6GaSn", "space_group": "R-3", "property": "relaxed structure and formation energy", "method": {"name": "r²SCAN", "program": "dft", "known_error": "On alloys and other crystals with few anions or none in our tests, it missed measured formation enthalpies by 0.05 eV per atom and volumes by 1.5% on average. Its competing phases and elements may have used any of our builds. Put on one zero, their energies agreed within 0.13 meV per atom in nine of ten, but about one magnetic run in fifty ended in another state."}, "notes": ["A learned potential took the relaxation's first steps, and DFT finished it. No distortion of lower symmetry was looked for, except any that an order of spins or orbitals brings, so the crystal may be unstable against one.", "The values with spin–orbit coupling rest on a further run, with no atom moved. All the others leave it out.", "The hull is built from a list of measured and predicted phases of these elements, in the same method. Most of those were relaxed by a learned potential and then loosely by DFT, which in a few left the potential's cell as it was.", "In our tests the cohesive energies of 22 transition metals missed by 0.4 eV per atom on average, and a compound carries its elements' errors in proportion.", "The states at the Fermi level are averaged over about 0.1 eV.", "The formation energy is relative to fcc Au, α-Ga and grey Sn.", "Our list of phases has no other structure of this formula, so none was compared.", "r²SCAN puts grey tin, the reference for Sn, about 0.1 eV per atom too far below white tin, the metal (against the real difference in Mehl et al., arXiv:2010.07168). So a metal's formation energy can be about 0.1 eV too high for each Sn atom, as our fit to measured intermetallics also finds, with a wide scatter. That changes its energy above the hull only where elemental Sn is a competing phase."], "structure": {"cell": {"a": 7.54, "c": 9.104}, "sites": [["Au", "18f", 0.0342, 0.2456, 0.2123], ["Ga", "3a", 0, 0, 0], ["Sn", "3b", 0, 0, 0.5]], "relaxed_in": "r²SCAN", "before_relaxation": {"source": "a calculated one from the Alexandria database", "space_group": "P-1", "cell": {"a": 5.332, "b": 5.363, "c": 5.381, "alpha": 91.6, "beta": 90.89, "gamma": 92.54}, "sites": [["Au", "2i", 0.0274, 0.5658, 0.7552], ["Au", "2i", 0.244, 0.9623, 0.4282], ["Au", "2i", 0.4369, 0.245, 0.9714], ["Ga", "1a", 0, 0, 0], ["Sn", "1h", 0.5, 0.5, 0.5]]}}, "values": {"formation_energy_eV_per_atom": -0.021, "energy_above_hull_meV_per_atom": 70, "cohesive_energy_eV_per_atom": 3.35, "band_gap_eV": 0.0, "states_at_fermi_level_per_eV_per_atom": 0.22, "unenhanced_sommerfeld_coefficient_mJ_per_K2_per_mol_of_atoms": 0.51, "density_g_per_cm3": 15.23, "volume_Å3_per_atom": 18.67, "magnetic_order": "none", "formation_energy_with_spin_orbit_eV_per_atom": -0.02, "band_gap_with_spin_orbit_eV": 0.0, "states_at_fermi_level_with_spin_orbit_per_eV_per_atom": 0.22, "dimensions_of_bonding": 3, "is_polar": false, "nearest_neighbours_Å": {"Au–Ga": 2.6, "Au–Sn": 2.86}, "neighbours": {"Au": "2 Ga at 2.60 and 3.34 Å, 8 Au at 2.77 to 3.35 Å and 2 Sn at 2.86 and 3.14 Å", "Ga": "12 Au (6 at 2.60 and 6 at 3.34 Å)", "Sn": "12 Au (6 at 2.86 and 6 at 3.14 Å)"}, "lowest_mixture_of_other_formulas": [{"formula": "Au", "share_of_atoms": 0.438}, {"formula": "Au3Ga2", "space_group": "Pnma", "share_of_atoms": 0.312, "formation_energy_eV_per_atom": -0.187, "structure_is_from": "Alexandria"}, {"formula": "AuSn", "space_group": "P6_3/mmc", "share_of_atoms": 0.25, "formation_energy_eV_per_atom": -0.13, "structure_is_from": "the Materials Project"}], "energy_above_that_mixture_meV_per_atom": 70}, "notes_on_the_results": {"notes": ["The crystal's relaxation began in space group P-1 with 8 atoms in the primitive cell, and ended within 0.03 Å of the higher symmetry of space group R-3.", "No lower state came from starting with parallel spins."]}, "run_times": {"relaxation_and_ground_state": ["The learned potential PET-MAD, first guess at the structure, which DFT may not use (8 atoms): 10 s on 4 vCPUs (Intel Xeon).", "r²SCAN single point, 2 runs (8 atoms): 12 s (54 k-points, spin-polarised) and 17 s (224 k-points, light settings) on 4 vCPUs (AMD EPYC).", "r²SCAN single point, 2 runs (8 atoms, 224 k-points, spin-polarised, light settings): 11 to 12 s each on 16 vCPUs (AMD EPYC).", "r²SCAN relaxation, 2 runs (8 atoms, 7 steps): 22 s (250 k-points) and 41 s (588 k-points) on 16 vCPUs (AMD EPYC).", "r²SCAN single point with band energies (8 atoms, 288 k-points, bands at 734 k-points): 27 s on 16 vCPUs (AMD EPYC).", "r²SCAN single point with density of states (8 atoms, 128 k-points, 1,024-point k-mesh for the density of states): 20 s on 16 vCPUs (AMD EPYC).", "r²SCAN+SOC single point with density of states (8 atoms, 128 k-points, 1,024-point k-mesh for the density of states): 77 s on 16 vCPUs (AMD EPYC).", "Together these used 59 vCPU-minutes."]}}